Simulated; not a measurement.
{"formula": "ZnAs", "space_group": "Pbca", "property": "the band gap in LAK, TASK, mTASK or HLE17, semilocal stand-ins for a hybrid", "method": {"name": "a meta-GGA made for gaps, starting from the crystal as relaxed in r²SCAN", "program": "VASP 6.6.1", "settings": {"functional": "LAK"}, "run_in": "LAK", "in_general": "Each meta-GGA is self-consistent on the ground state's structure and magnetic order, without spin–orbit coupling. Against measured gaps, our mean signed errors for s–p semiconductors and for insulators over 4.5 eV were: TASK +0.1 and −0.5 eV, mTASK +0.4 and +0.5, LAK −0.2 and −2.4, HLE17 −0.3 and −1.7, and r²SCAN −0.6 and −2.5. All were low for oxides with empty d shells, and TASK averaged −0.7 in oxides and fluorides. VASP gives the levels, and our own scripts find the band edges. Any check in GPAW calls Libxc through a wrapper of our own for LAK and HLE17, and makes some of its PAW files afresh."}, "values": {"band_gap_in_LAK_in_eV": 0.93, "excess_of_the_least_direct_gap_over_the_band_gap_in_LAK_in_eV": 0.4}, "structure": {"cell": {"a": 5.676, "b": 7.24, "c": 7.563}, "sites": [["Zn", "8c", 0.0361, 0.1149, 0.1333], ["As", "8c", 0.1367, 0.5738, 0.8991]], "relaxed_in": "r²SCAN", "starting_structure": "a measured one from the Crystallography Open Database"}, "notes_on_the_results": {"notes": ["Band gap in LAK, by VASP, on the structure that r²SCAN gave: 0.93 eV, indirect, from a point near k = (0.43, 0, 0) to a point near k = (0.28, 0.24, 0.12). At their nearest, the two edges' k-points lie 0.29 Å⁻¹ apart. The least direct gap is 1.33 eV, at a point near k = (0.33, 0.17, 0.07). Here k is in the reciprocal axes of the conventional cell.", "Band gap in r²SCAN itself, by our DFT code in the ground state: 0.62 eV, indirect, from a point near k = (0.45, 0, 0) to a point near k = (0.28, 0.24, 0.12)."]}, "run_times": {"this_calculation": ["VASP, LAK ground state and band-edge search (16 atoms, 72 k-points): 11 min on 16 vCPUs (AMD EPYC)."]}}